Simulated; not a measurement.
{"formula": "AgBr", "space_group": "Fm-3m", "property": "the elastic constants, and the bulk, shear and Young's moduli, in a hybrid", "method": {"name": "small strains in a hybrid, starting from the crystal as relaxed in r²SCAN0", "program": "dft", "run_in": "r²SCAN0", "as_run": ["The DFT code strained the relaxed crystal in r²SCAN0. Its stresses are corrected for a coarse k-mesh by runs of r²SCAN."], "in_general": "The crystal is strained slightly along each independent direction, in the hybrid that relaxed it and its own magnetic order. Each cell's atoms are relaxed on a coarse k-mesh, and r²SCAN's change of stress on a fine one corrects for that, except in a magnetic or correlated insulator, or where a strain nearly closes r²SCAN's gap. The moduli are Hill's means at 0 K. The DFT code relaxes the crystal and each strained cell's atoms, and gives the stresses. Our own scripts combine them and fit the constants."}, "notes": ["The DFT code strained the relaxed crystal in r²SCAN0. Its stresses are corrected for a coarse k-mesh by runs of r²SCAN."], "structure": {"cell": {"a": 5.799}, "sites": [["Ag", "4a", 0, 0, 0], ["Br", "4b", 0.5, 0.5, 0.5]], "relaxed_in": "r²SCAN0", "starting_structure": "a measured one from the Crystallography Open Database"}, "values": {"bulk_modulus_in_GPa": 44, "shear_modulus_in_GPa": 11, "Young's_modulus_in_GPa": 29}, "notes_on_the_results": {"notes": ["Elastic constants in GPa (atoms relaxed under strains of about 1%): C₁₁ = 63.9, C₁₂ = 33.4, C₄₄ = 8.3.", "A polycrystal, by Hill's mean: bulk modulus 43.5 GPa, shear modulus 10.6 GPa, Young's modulus 29.5 GPa, Poisson's ratio 0.39.", "Held at the hybrid's lattice and not its own, and with its atoms relaxed, r²SCAN gives a bulk modulus of 43.8 GPa and a shear modulus of 9.9 GPa."]}, "run_times": {"this_calculation": ["r²SCAN relaxation in a fixed cell for the elastic constants, 3 runs (2 atoms, 7×7×7 k-mesh, 1 step): 4 to 6 s each on 4 vCPUs (Intel Xeon), summing to 16 s.", "r²SCAN0 relaxation in a fixed cell for the elastic constants, 2 runs (2 atoms, 5×5×5 k-mesh, 1 step): 15 s each on 16 vCPUs (AMD EPYC).", "r²SCAN single point for the elastic constants, 4 runs (2 atoms): from 2 s (5×5×5 k-mesh) to 6 s (7×7×7 k-mesh) on 4 vCPUs (Intel Xeon), summing to 12 s.", "Together these used 9.9 vCPU-minutes."]}}